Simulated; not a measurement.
{"property": "core-level binding energies and their shifts (XPS)", "surface": "bare Co(0001)", "species": "N (nitrogen atom), adsorbed whole. It is bonded to 3 Co of the surface, in a hollow with no atom of the next layer beneath it.", "structure_from": "r²SCAN+rVV10 in our DFT code relaxed it, after a search with a learned potential. It's the lowest structure found in which the adsorbate stays whole, and its reactions, which may lead lower, weren't searched for. In that functional it lies at -4.99 eV from the clean slab and the free adsorbate.", "series": ["Core levels after adsorption of single atoms on bare Co(0001), changing the element", "Core levels after adsorption of NHx on bare Co(0001), changing the number of H", "Core levels after adsorption of N on the close-packed faces of bare metals, changing the metal", "Core levels after adsorption of N on the metals, nitrides and oxides that meet in selective deposition, changing the surface"], "slab": "The slab was cut from the bulk crystal, with 4 atomic layers. The lowest 2 are held at the bulk's places. Here its cell has 64 Co and N in all, on 0.84 nm², which makes 1.19 of the added species per nm².", "definition": "A binding energy is the energy that takes one electron out of that atom's core shell, with the other electrons relaxed and the nuclei held, as in the main line of an X-ray photoelectron spectrum (XPS). It counts from the Fermi level. For a shift from a gas, the clean face's work function is added. A shift is this line less the other, so that a positive one is a higher binding energy. Its initial-state part is the change in the depth of the shell's Kohn–Sham level without a hole, and its final-state part is the rest, which is negative where the hole is better screened. Satellites, multiplets and vibrations are left out.", "method": "Plane-wave PAW DFT in VASP 6.6.1, in r²SCAN, RPBE and PBEsol, all on that one structure, with a cutoff of 450 eV, real-space projectors, Gaussian smearing of 0.15 eV, a shifted 3×3 mesh, and the Coulomb kernel cut off across the vacuum. The PAW files are Co and N_GW. Each energy is the difference of two self-consistent total energies, with and without the hole (ΔSCF). The hole is spherical and has no spin, and the rest of the core is frozen. The runs are spin-polarised, with a free moment. The electron goes to the Fermi level. Our own classical correction, for a charge and its mirror image with the calculated dipole, takes out the repulsion of the hole's periodic images. Charges are Bader's, from critic2, and count the hole's own. They're only a rough guide to a shift, since a hole makes its atom's basin swell, and the border between two atoms of one element moves easily. So a species' gain of Bader electrons overstates what the hole draws from the slab, most of all where its atom is bonded to the surface. A bond here is a distance within about 0.4 Å of the sum of two covalent radii.", "scale": "The calculation gives only differences, so each functional is made to match one measured line of each element, which no shift depends on: N 1s at 405.52 eV in NH3 gas (as given by Jana and Herbert, 2023); Co 2p3/2 at 778.06 eV from the Fermi level in CoTe₂ (as given by Shelke et al., 2025).", "known_errors": "Our lab check was on faces of metals, clean and with atoms or small molecules. r²SCAN missed 19 measured shifts of the substrate's own top atoms by 0.07 eV on average, or 20% of their mean size (RPBE by 0.06 eV and PBEsol by 0.06 eV), and by 0.1 at most, and had the right sign in 15 of the 15 of 0.2 eV or more. It missed 34 binding energies by 0.20 eV on average, or 0.05% (RPBE by 0.26 eV and PBEsol by 0.27 eV), and by 0.7 at most. In a change of those from one species or surface to another it missed by 0.29 eV, or 23% of the changes' mean size. That met our own marks. The scale of Co is set in a metallic crystal, and carries over to other materials less well. On such scales r²SCAN's binding energies of gases were off from measurements by -0.1 to +0.1 eV for Sn, -1.2 to -0.3 eV for Ti, -1.1 to -0.3 eV for Cr, +0.3 to +0.4 eV for Fe and +0.2 to +0.9 eV for Co (at most 0.3%), and no other element was tested. A distance between such a line and another element's has that error too, and shifts between like compounds should be surer. On the molecules by which we chose the PAW files, r²SCAN's shifts differed on average from those of all-electron PySCF, whose whole core relaxes, by 0.04 eV for N (1%; 8 molecules; 0.02 eV in the final-state part alone) and 0.04 eV for Co (5%; 2 molecules; 0.17 eV in the final-state part alone). In tests on Al, Cu or Ru, a line moved by 0.02 eV on average and 0.07 at most with the holes twice as far apart, at the same coverage (6 holes, in PBEsol); by 0.01 eV on average and 0.02 at most with a finer k-mesh (6 holes, in PBEsol); by 0.04 eV on average and 0.14 at most with a cutoff of 600 eV and exact projectors (6 holes, in r²SCAN). At the top of a tall species the holes' distance moved one by 0.11 eV. No thicker slab of a metal was tested. No shift of a surface species from a free molecule was checked against measurements, and such a one also has the error of the face's vacuum level. The lines are for this coverage, and include the field of the species in the other cells. In three PBEsol tests outside metals, a quarter of the coverage moved a line by 0.14 to 0.37 eV, or 14 to 27% of the species' change to the vacuum level. A line also depends on its structure: bonds 0.02 Å shorter moved one molecule's Hf 4f by 0.22 eV.", "substrate": {"about": "Its own lines are of a hole in a supercell of 36 atoms of the bulk crystal, at the slab's calculated lattice. The scales' crystals have lattices of their own, so even a pure metal's line can differ a little from the one that sets its scale.", "binding_energy_eV": {"Co 2p3/2": {"r²SCAN": 778.42, "RPBE": 778.29, "PBEsol": 778.35}}, "clean_face's_work_function_eV": {"r²SCAN": 5.01, "RPBE": 4.78, "PBEsol": 5.1}, "work_function_with_the_species_in_r²SCAN_eV": 5.09}, "lines": [{"line": "N 1s", "atom": "N1", "which_is": "N, bonded to 3 Co of the surface", "atoms_like_it_with_itself": 1, "bond_lengths_ang": {"surface Co": [1.78, 1.78, 1.78]}, "height_over_the_clean_face's_outermost_heavy_atom_ang": 1.2, "binding_energy_eV": {"r²SCAN": 396.21, "RPBE": 396.51, "PBEsol": 396.77}, "shifts": [{"from": "free NH3's N bonded to 3 H", "eV": {"r²SCAN": -4.3, "RPBE": -4.22, "PBEsol": -3.65}, "initial-state_part_in_r²SCAN_eV": 1.86, "final-state_part_in_r²SCAN_eV": -6.16}], "in_r²SCAN": {"bader_charge_without_and_with_the_hole_e": [-0.94, -1.01], "species'_gain_of_bader_electrons_with_the_hole": 1.07, "moment_without_and_with_the_hole_muB": [0.09, 0.24], "correction_for_the_hole's_images_already_included_eV": 0.0}}, {"line": "Co 2p3/2", "atom": "Co2", "which_is": "surface Co bonded to 9 Co, and to N of the species", "atoms_like_it_with_itself": 3, "bond_lengths_ang": {"Co": "2.43 to 2.55", "species N": [1.78]}, "height_over_the_clean_face's_outermost_heavy_atom_ang": 0.2, "doubt": "The atom has a moment, so its measured line is split by the hole's spin, and this is only about the mean of those parts.", "binding_energy_eV": {"r²SCAN": 778.52, "RPBE": 778.34, "PBEsol": 778.38}, "shifts": [{"from": "the substrate's own line", "eV": {"r²SCAN": 0.11, "RPBE": 0.04, "PBEsol": 0.03}, "initial-state_part_in_r²SCAN_eV": 0.17, "final-state_part_in_r²SCAN_eV": -0.06}], "in_r²SCAN": {"bader_charge_without_and_with_the_hole_e": [0.2, 0.07], "moment_without_and_with_the_hole_muB": [1.63, 0.23], "correction_for_the_hole's_images_already_included_eV": 0.0}}], "agreement_of_the_functionals": {"shifts_whose_sign_they_agree_on": 1, "shifts_whose_sign_they_disagree_on": 0, "other_shifts_within_0.1_eV_of_zero_in_one_or_more": 1, "their_mean_span": "0.36 eV, or 17% of the shifts' mean size"}, "clean_face's_top_atoms'_binding_energies_in_r²SCAN_eV": ["Co bonded to 9 Co, 0.0 Å deep: 778.28", "Co bonded to 12 Co, 1.9 Å deep: 778.47"], "structure": {"about": "In Å, with z along the outward normal. The atoms with lines are numbered, and the rest of the species and the slab's nearest atoms follow.", "cell_ang": [[9.853, 0.0, 0.0], [-4.927, 8.533, 0.0], [0.0, 0.0, 18.0]], "atoms": ["N1 0.00 0.00 0.00", "Co2 0.02 -1.48 -1.00", "Co -1.26 0.73 -1.01", "Co 1.29 0.72 -1.00", "Co 1.25 -3.57 -1.17", "Co -1.22 -3.56 -1.17", "Co 0.01 -2.84 -3.09", "Co 1.23 -0.71 -3.03", "Co 2.50 -1.44 -1.16", "Co -1.22 -0.71 -3.04", "Co -2.47 -1.44 -1.16", "Co 0.01 2.86 -1.16", "Co 0.01 1.41 -3.04", "Co 2.47 -2.85 -3.10", "Co -2.46 -2.85 -3.10"]}, "run_times": ["the ground state of a slab in VASP, in PBEsol and then RPBE and then r²SCAN (65 atoms): 6,196 s on 16 vCPUs (AMD EPYC).", "a core hole of a slab in VASP, in PBEsol and then RPBE and then r²SCAN, 2 runs (65 atoms): 3,137 to 3,470 s each on 16 vCPUs (AMD EPYC, Intel Xeon)."]}